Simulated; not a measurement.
{"material": "amorphous Ta₄₃Zr₄₃Y₁₄ oxide", "nominal_atomic_percent": {"O": 68.2, "Ta": 13.67, "Y": 4.45, "Zr": 13.67}, "how_its_cells_were_made": "The learned potential PET-MAD-S 1.6 cooled 6 melts of about 100 atoms (starting temperature 4000 to 4500 K) at 89 to 99 K/ps, with its pressure corrected to DFT's, to 45% of their starting temperature, and then to 300 K in a few ps. VASP, in r²SCAN+rVV10 without spin, then relaxed each glass's atoms and volume at 0 K. Springs kept the hot anions from pairing. So fast a quench leaves more disorder than a real glass has, and the composition may really crystallise or unmix.", "cell": "Number 1 of 6. One cell's values scatter about the glass's.", "atoms_in_the_cell": {"O": 69, "Ta": 14, "Y": 4, "Zr": 14}, "structure": {"method": "A learned potential's quench, last relaxed in r²SCAN+rVV10 by our DFT code.", "cubic_cell_side_angstrom": 10.828, "positions_angstrom": {"O": [[6.6, 2.29, 9.05], [1.89, 7.11, 9.99], [3.48, 8.54, 0.49], [0.43, 2.22, 10.44], [2.44, 2.74, 8.9], [4.21, 8.74, 8.94], [2.45, 1.73, 5.46], [10.23, 8.61, 4.14], [4.38, 10.55, 5.08], [0.9, 6.75, 4.91], [9.13, 3.56, 1.38], [8.2, 6.96, 2.04], [1.0, 4.81, 9.69], [5.9, 4.03, 6.93], [10.2, 2.98, 4.9], [7.54, 5.78, 8.44], [6.15, 9.18, 1.21], [9.93, 1.21, 2.4], [0.59, 1.87, 7.38], [10.43, 6.17, 0.82], [7.4, 2.29, 3.44], [9.34, 4.3, 9.44], [6.67, 4.46, 0.47], [9.08, 10.66, 10.09], [8.0, 8.42, 10.31], [8.08, 8.54, 7.91], [2.41, 10.62, 7.98], [6.34, 5.76, 5.18], [9.24, 2.31, 8.17], [4.13, 0.8, 9.86], [1.52, 4.29, 4.21], [1.63, 7.75, 7.22], [5.16, 6.8, 2.3], [10.04, 6.85, 6.76], [1.58, 6.58, 2.32], [0.85, 10.37, 2.8], [4.98, 2.59, 4.43], [4.4, 3.15, 0.97], [3.01, 8.49, 3.38], [5.72, 8.84, 3.71], [4.18, 10.65, 2.43], [5.83, 7.43, 7.36], [10.06, 7.26, 9.35], [0.64, 9.58, 9.85], [3.63, 5.72, 0.44], [9.52, 9.42, 1.47], [3.63, 5.84, 8.4], [4.45, 1.64, 7.3], [3.77, 4.69, 3.06], [7.61, 2.2, 6.17], [2.39, 1.96, 2.95], [9.42, 0.08, 5.09], [10.32, 9.56, 7.34], [3.44, 4.69, 5.61], [10.2, 5.04, 3.27], [8.49, 4.61, 6.26], [5.89, 10.07, 7.47], [7.22, 1.21, 0.97], [4.02, 7.23, 5.45], [6.5, 4.48, 2.9], [8.79, 6.48, 4.55], [7.79, 10.33, 2.86], [5.81, 7.07, 10.09], [1.69, 3.93, 1.16], [1.55, 9.83, 5.39], [0.42, 4.54, 7.25], [7.2, 8.26, 5.38], [6.5, 10.32, 9.82], [2.21, 0.46, 0.47]], "Ta": [[4.45, 8.73, 2.15], [5.55, 0.85, 8.63], [0.42, 8.53, 5.99], [5.02, 4.86, 1.59], [6.44, 8.59, 8.93], [9.71, 10.36, 3.32], [3.91, 7.02, 9.81], [3.11, 3.16, 4.28], [1.43, 5.74, 0.59], [2.54, 1.51, 7.39], [7.7, 10.1, 0.8], [7.47, 3.0, 1.65], [0.05, 3.23, 8.87], [9.68, 9.11, 9.11]], "Y": [[0.04, 0.26, 0.6], [8.38, 6.06, 10.61], [0.17, 3.13, 2.71], [5.93, 0.52, 3.64]], "Zr": [[0.69, 6.32, 8.27], [6.94, 7.05, 3.63], [10.11, 6.92, 2.81], [4.76, 5.66, 6.72], [7.95, 6.77, 6.61], [6.72, 3.63, 4.99], [2.73, 2.35, 0.09], [2.68, 9.91, 9.88], [2.55, 10.7, 3.82], [2.69, 6.31, 4.11], [9.58, 1.69, 6.22], [5.24, 8.87, 5.79], [10.35, 5.05, 5.34], [7.71, 3.74, 8.06]]}}, "density": {"method": "The volume that VASP's r²SCAN+rVV10 gave after the learned potential's quench.", "known_error": "It was 4% from the measured density (root mean square) in 45 oxide glasses and dense films.", "g_per_cm3": 6.89}, "thermal_conductivity": {"method": "Calculated by the harmonic theory of Allen and Feldman, in r²SCAN+rVV10 without spin, by our plane-wave PAW DFT code. That relaxed the cell's atoms again at its volume, to 0.003 eV/Å, and found its force constants by perturbation theory, at 500 eV and Γ. They were interpolated to 4×4×4 wavevectors, with the long-ranged forces of the Born charges. A mode's diffusivity sums its couplings to the others by the heat flux, and we gave that sum's delta function a Gaussian's standard deviation of 1.1 meV, which is four spacings of the lower half of the modes. The modes have Bose–Einstein statistics, and the structure is frozen at every temperature. Anharmonicity, the long free paths of sound waves, any electrons' heat and a film's interfaces are left out.", "known_error": "It usually reads low, and it failed its check on films. For about 55 bulk oxide glasses at room temperature, it gave a median 0.8 of the measured value, and 0.65 to 1.1 for eight in ten. About a quarter of those were measured as diffusivities, which we multiplied by our own heat capacities. For 19 oxide and nitride films the median was 0.8 too, but that range was 0.5 to 1.6, and it predicted the changes between one laboratory's films no better than assuming none. In–Zn and In–Ga–Zn oxides read 0.45 to 0.75, and no oxide of Hf or Zr could be checked. Other temperatures are nearly unchecked, and the cold values can be much lower still, as Si₃N₄'s was at 100 K.", "at_300_k_w_per_m_k": 0.866, "along_x_y_and_z_at_300_k_w_per_m_k": [0.901, 0.806, 0.892], "by_temperature_w_per_m_k": {"100 K": 0.418, "150 K": 0.586, "200 K": 0.711, "250 K": 0.802, "300 K": 0.866, "400 K": 0.948, "500 K": 0.993, "600 K": 1.02}}, "dielectric_response": {"method": "Perturbation theory in r²SCAN+rVV10 by our DFT code, on a shifted 2×2×2 mesh, with the ions' part from the harmonic modes at Γ. One soft mode can dominate that part in a cell.", "known_error": "These weren't themselves checked against measurements. In 356 oxide cells both constants were a median 2% above those of a method in VASP, whose static constant erred by about 25% against measured oxides. That one was 1.6 to 1.8 times too high for five of nine films with much La or Zr, and only 0.4 to 0.6 of the four highest measured constants, those of Nb₂O₅, SrTa₂O₆, LaLuO₃ and a bismuth borate.", "electronic_dielectric_constant": 4.61, "static_dielectric_constant": 20.9, "mean_born_charges_e": {"O": -2.51, "Ta": 6.07, "Y": 4.12, "Zr": 5.11}}, "run_times": ["r²SCAN+rVV10 relaxation, perturbation theory with a field and Allen–Feldman sums in our DFT code (101 atoms): 583 s on 16 vCPUs (AMD EPYC)."]}